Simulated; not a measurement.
{"formula": "Ga2S3", "space_group": "P2_1/c", "property": "band gap", "method": {"name": "HSE06, without phonons or spin–orbit coupling, but for the values that name the coupling", "program": "dft", "known_error": "In our tests on 150 semiconductors to which it gave 1 to 4 eV, HSE06 missed the measured gap by 0.3 eV on average, and was up to about 1 eV too narrow in ionic ones."}, "caution": "The crystal's structure or ground state is in some doubt; see the notes after the results.", "structure": {"cell": {"a": 6.409, "b": 7.224, "c": 11.891, "beta": 121.37}, "sites": [["Ga", "4e", 0.0171, 0.1963, 0.4475], ["Ga", "4e", 0.2999, 0.5692, 0.8607], ["S", "4e", 0.0671, 0.1053, 0.6462], ["S", "4e", 0.2559, 0.5845, 0.6636], ["S", "4e", 0.3918, 0.2274, 0.4616]], "relaxed_in": "r²SCAN", "starting_structure": "a calculated one from the Alexandria database"}, "values": {"band_gap_eV": 3.49, "gap_type": "direct", "valence_top_at": "Γ", "conduction_bottom_at": "Γ", "least_direct_gap_eV": 3.49, "band_gap_with_spin_orbit_eV": 3.49}, "measured": ["Measured on Ga2S3 (α): band gap 3.42 eV (77 K, transmission and reflectivity).", "Measured on Ga2S3 (Cc): band gap 3.2 eV.", "Measured on Ga2S3 (monoclinic, Cc): band gap 3.05 eV (single crystal, 300 K, thermoreflectance)."], "ground_state": {"method": "r²SCAN", "program": "dft", "energy_above_hull_meV_per_atom": 58, "band_gap_eV": 2.8, "magnetic_order": "none"}, "notes_on_the_results": {"notes": ["Spin–orbit coupling doesn't change the gap in r²SCAN on this structure, and so is taken not to change HSE06's.", "The remaining notes are on the crystal's structure and ground state.", "The crystal lies 58 meV per atom above another structure of this formula, a measured one (COD 8101056) in space group Cc."]}, "run_times": {"this_property": ["HSE06 single point with band energies (20 atoms, 24 k-points, bands at 5 k-points): 15 s on 32 vCPUs (AMD EPYC).", "r²SCAN+SOC single point with band energies (20 atoms, 24 k-points, with a search for the band edges over many further k-points): 18 s on 16 vCPUs (AMD EPYC).", "Together these used 13 vCPU-minutes.", "Of these, the runs added for a study of the band edges with spin–orbit coupling (methods run: r²SCAN+SOC) used 4.8 vCPU-minutes.", "A calculation may also rest on runs that weren't added for it."]}}